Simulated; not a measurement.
{"step": "BH3* + Br* → BH2* + HBr*", "face": "Mo(321)", "about": "Part of a network of reactions for the thermal atomic layer deposition of Mo on itself. The slab was cut from the crystal at rev-vdW-DF2's lattice (a = 3.149 Å), and is 8.2 Å thick, with its lowest 45% of atoms held. It has narrow (110) terraces, between close-packed steps. In rev-vdW-DF2's tests of this slab with Cl, CO and an adatom, a finer k-mesh than the energies' moved an energy of adsorption by up to 0.02 eV (0.9%), a wider cell (where the site was the same) by 0.010 eV (0.5%), and more held layers by 0.007 eV (0.4%), where the percentages are of those energies' mean size.", "method": "Plane-wave PAW DFT in our DFT code. rev-vdW-DF2 made the structures and vibrations, from starts that learned potentials proposed, and r²SCAN+rVV10, optB88-vdW and RPBE are single points on those structures. optB88-vdW is close kin to rev-vdW-DF2, so their agreement shows little, and RPBE has no dispersion, so it binds large fragments too weakly. A star marks what is adsorbed. Each fragment is alone in its cell on a clean face, where a film that grows is crowded and rough. Energies are electronic, with no zero-point energy unless they say so. The slab is Mo66, with its lowest 30 atoms held, in a cell of 1.11 nm² by 22.5 Å, with a dipole correction. Its k-mesh is 2×2 shifted for structures and 3×3 for energies, which are extrapolated from a Gaussian smearing of 0.2 eV. Each energy had a search for lower electronic states. rev-vdW-DF2's also tested for a magnet, and the other methods have spin only where it found one. Reactants and products are each at their lowest found, and apart, from runs that aren't among those timed here.", "search": "The learned potential PET-MAD began 36 scans and 80 guesses with the bonds half made, and refined the lowest.", "known_errors": ["Against 9 binding energies of H, O and small molecules on Ru, Rh and Ir, derived from measurements, the mean absolute error was 0.33 eV (29% of the mean size) in rev-vdW-DF2, 0.49 (43%) in r²SCAN+rVV10, 0.33 (29%) in optB88-vdW and 0.29 (25%) in RPBE. In rev-vdW-DF2, all of them were too strong. RPBE's error is mostly that of NH₃ and two alkanes, which it binds too weakly or not at all. In rev-vdW-DF2, 7 differences between them of over 0.2 eV (0.61 on average) were 25% off, and 100% had the right sign. So rev-vdW-DF2 missed our pass mark (0.2 eV and 25%, with differences under 50% off and 85% right in sign). Trends between faces are barely tested. No measured case had a halogen, a precursor or a large ligand, or was on Mo or a compound.", "A random 162 steps were searched again on PET-MAD alone, about three times as hard and from another seed. In rev-vdW-DF2 its top was over 0.1 eV lower (about 14% of a typical barrier) in 24, and that much higher in 11. Only 10 of the lower ones were converged saddles that lead to the products, and those were at most 0.5 eV lower.", "As a test of the program alone, VASP made r²SCAN+rVV10 single points on the same structures for 1099 steps of smaller fragments without spin. Its barriers differed from our DFT code's by a mean 0.004 eV (0.6% of their mean size), and by at most 0.03."], "outcome": "Its barrier is unknown, which doesn't show that the step is slow. The search with the potential found no path from these reactants to these products.", "reaction_energy_eV": {"rev-vdW-DF2": 2.09, "r²SCAN+rVV10": 2.26, "optB88-vdW": 2.12, "RPBE": 2.07, "range": "0.19 eV, 9% of their mean size (0.17 eV without RPBE)", "signs": "agree"}, "run_times": ["a search for a fragment's poses with the learned potential PET-MAD (70 atoms): 90 s on 16 vCPUs (Intel Xeon).", "a search for a step's saddles with the learned potential PET-MAD (71 atoms): 2,494 s on 16 vCPUs (Intel Xeon)."]}